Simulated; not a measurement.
{"material": "amorphous Hf₀.₇Nb₀.₃O₁.₈₄N₀.₂ on GaN", "family": "amorphous insulators on GaN and silicon carbide", "design": {"channel": "GaN", "host": "Hf", "guest": "Nb", "share": 0.3, "nitrogen": 0.1}, "what": "one cell of amorphous Hf₀.₇Nb₀.₃O₁.₈₄N₀.₂", "formula": "Hf23Nb10N6O62", "method": "Quenched from the melt with the learned potential PET-MAD, which also gave the vibrations, and relaxed with its cell in r²SCAN (our DFT code). The gap with vibrations is from one snapshot, so its difference from the gap at rest is noisy. A gap is at Γ. It passes over one filled level for every 20 anions, and up to as many empty ones that are spread over fewer than ten atoms. The optical permittivity is from r²SCAN in VASP.", "check_against_measurements": {"summary": "Barriers for holes were compared with 18 photoemission values from three groups, mostly of simple oxides on GaN. A change of insulator within one group's values was 0.63 eV off, against 1.03 eV for predicting no change, but among the metal oxides alone it was hardly better than predicting no change. Barriers for electrons failed the same check (1.6 eV off, no better than no change), and oxynitrides, the interface's own dipole and the other properties are unchecked.", "properties": {"barrier for holes": {"bar": "missed, with an error in a change of 0.63 eV, where 0.5 was allowed and predicting no change gives 1.03", "least_change_taken_as_resolved": "0.65 eV"}}, "failed": {"barrier for electrons": "an error in a change of 1.63 eV, against a bar of 0.50 and 1.60 for predicting no change"}}, "known_limit": "Against 12 measured cases on GaN and SiC, ten of this method's conduction edges were within about 0.8 eV, as often high as low. MgO's was about 3 eV too low, and that of an oxide of Al and Ti 1.5 eV too high. So a change in the barrier for electrons between insulators was no better than predicting none.", "caveats": ["By our own rule, a cell is partly crystallised if its cations' strongest Bragg peak is over half a perfect crystal's. Glassy ones have 0.15 to 0.4 of it, and some lie between.", "The hybrid's gaps of these glasses can miss those of real films by about 2 eV either way. Silica's is 9.9 eV against a measured 8.9 (Afanas'ev and Stesmans, 2000), and MgO's barriers on GaN are 2.3 eV for holes and 0.1 for electrons, against a measured 1.2 and 2.8 (Supardan and colleagues, 2019)."], "quench_ps": 13.8, "partly_crystallised": false, "density_g_cm3": 6.997, "optical_permittivity_zz": 4.408, "gap_ev": {"r2scan": 3.492, "hse06": 4.481, "dielectric_dependent_pbe0": 5.041, "dielectric_dependent_pbe0_with_vibrations": 4.746}, "cations": {"Hf": {"anions_around": 5.957, "median_bond_angstrom": 2.101}, "Nb": {"anions_around": 5.5, "median_bond_angstrom": 1.974}}, "largest_force_left_ev_angstrom": 0.052, "structure_from_learned_potential": {"lattice_angstrom": [[11.345, 0.0, 0.0], [0.0, 11.345, 0.0], [0.0, 0.0, 11.345]], "sites_fractional": [["Hf", 0.9248, 0.1944, 0.8996], ["Hf", 0.7035, 0.3559, 0.9938], ["O", 0.7, 0.4114, 0.6309], ["O", 0.7373, 0.8027, 0.9179], ["Nb", 0.343, 0.3785, 0.1364], ["O", 0.1217, 0.3433, 0.6542], ["O", 0.0295, 0.2519, 0.0375], ["Hf", 0.2274, 0.8355, 0.3151], ["O", 0.4283, 0.9621, 0.6261], ["O", 0.8443, 0.4679, 0.9996], ["Hf", 0.6099, 0.1038, 0.4265], ["N", 0.9497, 0.4677, 0.5688], ["O", 0.2291, 0.0584, 0.3586], ["Nb", 0.495, 0.9932, 0.774], ["Nb", 0.7893, 0.9396, 0.8453], ["Hf", 0.8232, 0.0699, 0.1658], ["O", 0.2768, 0.1554, 0.6073], ["O", 0.758, 0.7504, 0.4228], ["O", 0.2888, 0.2522, 0.9446], ["O", 0.101, 0.9364, 0.6248], ["Hf", 0.7325, 0.2516, 0.6757], ["O", 0.4468, 0.8731, 0.8711], ["O", 0.5432, 0.5393, 0.4379], ["O", 0.2381, 0.6663, 0.3054], ["O", 0.359, 0.6205, 0.8195], ["O", 0.7853, 0.2113, 0.0527], ["O", 0.37, 0.6662, 0.5508], ["N", 0.4284, 0.4572, 0.2568], ["Hf", 0.0409, 0.7766, 0.6857], ["O", 0.0047, 0.3666, 0.8539], ["Nb", 0.6001, 0.4277, 0.313], ["Hf", 0.7361, 0.832, 0.5854], ["N", 0.8903, 0.8764, 0.7293], ["Hf", 0.0668, 0.2693, 0.2186], ["Nb", 0.8658, 0.5895, 0.4685], ["O", 0.5693, 0.864, 0.1337], ["O", 0.276, 0.8738, 0.4808], ["O", 0.5954, 0.2906, 0.3883], ["N", 0.4537, 0.2424, 0.1225], ["Nb", 0.4424, 0.1873, 0.9616], ["Hf", 0.3658, 0.5798, 0.3835], ["O", 0.3114, 0.3863, 0.7616], ["O", 0.058, 0.1425, 0.7831], ["O", 0.3018, 0.7366, 0.0378], ["Hf", 0.6381, 0.7959, 0.2801], ["O", 0.3238, 0.9172, 0.1971], ["O", 0.4712, 0.7571, 0.3516], ["O", 0.9285, 0.634, 0.7955], ["O", 0.9574, 0.4181, 0.1896], ["O", 0.388, 0.0422, 0.0416], ["Hf", 0.4225, 0.8696, 0.0512], ["O", 0.1186, 0.5589, 0.9261], ["Hf", 0.9532, 0.0481, 0.6361], ["Nb", 0.2309, 0.6781, 0.9041], ["O", 0.3732, 0.1119, 0.8027], ["O", 0.6586, 0.9361, 0.7264], ["Hf", 0.8298, 0.5502, 0.1991], ["O", 0.8032, 0.896, 0.2393], ["O", 0.8805, 0.6671, 0.0743], ["Hf", 0.3546, 0.0994, 0.2204], ["O", 0.4592, 0.0827, 0.3536], ["O", 0.5782, 0.0903, 0.892], ["O", 0.8772, 0.2212, 0.5759], ["O", 0.8612, 0.955, 0.506], ["O", 0.5429, 0.3258, 0.8993], ["O", 0.148, 0.6102, 0.6873], ["O", 0.6867, 0.4143, 0.1669], ["Hf", 0.8016, 0.6379, 0.9252], ["Nb", 0.4876, 0.4895, 0.8682], ["Hf", 0.9158, 0.8381, 0.3668], ["O", 0.2422, 0.2344, 0.2115], ["O", 0.979, 0.7409, 0.5245], ["O", 0.4893, 0.502, 0.6938], ["O", 0.7131, 0.1099, 0.2884], ["O", 0.8715, 0.0206, 0.9731], ["N", 0.6339, 0.5453, 0.9108], ["O", 0.1755, 0.4226, 0.1264], ["O", 0.614, 0.9189, 0.4632], ["O", 0.0652, 0.8797, 0.2976], ["O", 0.9655, 0.1286, 0.2367], ["Hf", 0.3068, 0.5235, 0.6474], ["Hf", 0.4527, 0.8221, 0.5184], ["Hf", 0.0301, 0.4336, 0.0218], ["Nb", 0.2112, 0.0394, 0.5188], ["O", 0.58, 0.7418, 0.6153], ["O", 0.3929, 0.4776, 0.0087], ["O", 0.7846, 0.2994, 0.8423], ["O", 0.7774, 0.6476, 0.6114], ["N", 0.7628, 0.496, 0.3849], ["O", 0.8285, 0.1011, 0.76], ["Hf", 0.0222, 0.4941, 0.7354], ["Hf", 0.2313, 0.2302, 0.7698], ["O", 0.9292, 0.6522, 0.318], ["Hf", 0.6195, 0.5593, 0.5924], ["O", 0.6742, 0.6427, 0.2178], ["Nb", 0.0161, 0.3161, 0.5301], ["O", 0.0641, 0.1278, 0.5176], ["O", 0.2899, 0.4637, 0.4882], ["O", 0.0747, 0.3338, 0.3832], ["O", 0.1527, 0.7987, 0.8305], ["O", 0.6175, 0.1495, 0.5998]]}, "structure_after_r2scan": {"lattice_angstrom": [[11.131, -0.051, -0.016], [-0.051, 11.448, -0.119], [-0.016, -0.119, 11.381]], "sites_fractional": [["Hf", 0.9395, 0.1911, 0.8999], ["Hf", 0.6801, 0.3226, 0.0298], ["O", 0.6846, 0.3911, 0.6585], ["O", 0.7756, 0.804, 0.9426], ["Nb", 0.3425, 0.3898, 0.1256], ["O", 0.1026, 0.3341, 0.6541], ["O", 0.0125, 0.2575, 0.045], ["Hf", 0.2309, 0.8377, 0.2842], ["O", 0.4189, 0.956, 0.6182], ["O", 0.8043, 0.4528, 0.0262], ["Hf", 0.6196, 0.0986, 0.4357], ["N", 0.9419, 0.4694, 0.5729], ["O", 0.2498, 0.0939, 0.3497], ["Nb", 0.5035, 0.009, 0.7497], ["Nb", 0.8101, 0.9315, 0.8504], ["Hf", 0.8299, 0.0642, 0.1856], ["O", 0.2838, 0.1653, 0.594], ["O", 0.7538, 0.7486, 0.4161], ["O", 0.2866, 0.2639, 0.9318], ["O", 0.118, 0.9406, 0.6085], ["Hf", 0.7094, 0.2328, 0.7166], ["O", 0.4647, 0.8981, 0.8617], ["O", 0.5234, 0.5237, 0.4565], ["O", 0.2391, 0.6702, 0.2892], ["O", 0.3521, 0.6351, 0.815], ["O", 0.7382, 0.182, 0.0982], ["O", 0.349, 0.6801, 0.5417], ["N", 0.424, 0.4549, 0.2601], ["Hf", 0.0661, 0.79, 0.672], ["O", 0.001, 0.3666, 0.8616], ["Nb", 0.583, 0.4128, 0.3369], ["Hf", 0.7317, 0.8254, 0.5867], ["N", 0.9149, 0.8732, 0.7343], ["Hf", 0.0744, 0.2693, 0.2162], ["Nb", 0.8694, 0.5888, 0.4742], ["O", 0.5672, 0.8626, 0.1273], ["O", 0.2891, 0.8911, 0.4399], ["O", 0.5776, 0.2766, 0.4126], ["N", 0.4729, 0.2659, 0.1001], ["Nb", 0.4416, 0.2032, 0.9398], ["Hf", 0.3549, 0.5812, 0.3802], ["O", 0.2989, 0.396, 0.7479], ["O", 0.0661, 0.1394, 0.7782], ["O", 0.3004, 0.752, 0.0364], ["Hf", 0.6478, 0.783, 0.2584], ["O", 0.3184, 0.9408, 0.1733], ["O", 0.4858, 0.7411, 0.3427], ["O", 0.8921, 0.5921, 0.8241], ["O", 0.9543, 0.4062, 0.202], ["O", 0.4177, 0.0596, 0.0298], ["Hf", 0.4265, 0.8831, 0.034], ["O", 0.1186, 0.5557, 0.919], ["Hf", 0.9561, 0.0474, 0.635], ["Nb", 0.225, 0.6822, 0.9065], ["O", 0.3691, 0.114, 0.7928], ["O", 0.67, 0.9202, 0.7376], ["Hf", 0.8281, 0.5263, 0.2122], ["O", 0.8038, 0.8911, 0.2412], ["O", 0.9356, 0.6079, 0.0797], ["Hf", 0.3741, 0.1118, 0.2052], ["O", 0.4953, 0.0707, 0.3178], ["O", 0.587, 0.1328, 0.8488], ["O", 0.8614, 0.2158, 0.5947], ["O", 0.8656, 0.9445, 0.5108], ["O", 0.5443, 0.3448, 0.8928], ["O", 0.1365, 0.6148, 0.6891], ["O", 0.6781, 0.4058, 0.1977], ["Hf", 0.7911, 0.6304, 0.963], ["Nb", 0.4833, 0.5059, 0.863], ["Hf", 0.9178, 0.831, 0.3724], ["O", 0.2547, 0.2426, 0.1902], ["O", 0.9812, 0.7379, 0.5222], ["O", 0.4813, 0.5166, 0.6889], ["O", 0.759, 0.1096, 0.3377], ["O", 0.8828, 0.0299, 0.9766], ["N", 0.6175, 0.5817, 0.9022], ["O", 0.1704, 0.4272, 0.1225], ["O", 0.6144, 0.9198, 0.474], ["O", 0.0668, 0.8837, 0.3005], ["O", 0.9868, 0.1198, 0.2282], ["Hf", 0.2994, 0.5359, 0.6418], ["Hf", 0.4542, 0.8196, 0.5047], ["Hf", 0.0151, 0.4494, 0.0289], ["Nb", 0.2159, 0.0535, 0.4993], ["O", 0.5764, 0.731, 0.6009], ["O", 0.3851, 0.4962, 0.0067], ["O", 0.78, 0.2748, 0.88], ["O", 0.7816, 0.6492, 0.6139], ["N", 0.7445, 0.499, 0.4015], ["O", 0.8318, 0.091, 0.764], ["Hf", 0.0119, 0.4945, 0.7465], ["Hf", 0.2292, 0.2365, 0.7543], ["O", 0.9293, 0.642, 0.323], ["Hf", 0.6294, 0.5441, 0.5983], ["O", 0.7078, 0.6549, 0.1607], ["Nb", 0.9929, 0.3128, 0.5321], ["O", 0.0605, 0.1279, 0.513], ["O", 0.2692, 0.4741, 0.4843], ["O", 0.0563, 0.321, 0.3857], ["O", 0.1503, 0.8035, 0.8341], ["O", 0.6036, 0.124, 0.619]]}, "run_times": ["r²SCAN and HSE06 on the channel's crystal in our DFT code (4 atoms): 11 s on 16 vCPUs (Intel Xeon).", "melt, quench and vibrations of the glass with PET-MAD, 6 runs (101 atoms): 1,010 to 2,439 s each on 4 vCPUs (AMD EPYC, Intel Xeon).", "r²SCAN relaxation of the glass in our DFT code, 6 runs (101 atoms): 142 to 716 s each on 16 vCPUs (AMD EPYC, Intel Xeon).", "levels of the glass in our DFT code, once with HSE06 and twice with dielectric-dependent PBE0, 6 runs (101 atoms): 367 to 940 s each on 16 vCPUs (AMD EPYC, Intel Xeon).", "melt and quench of the insulator on the channel with PET-MAD, 10 runs (280 atoms): 668 to 1,831 s each on 16 vCPUs (AMD EPYC, Intel Xeon).", "r²SCAN relaxation of the stack in our DFT code, 10 runs (370 atoms): 425 to 1,279 s each on 16 vCPUs (Intel Xeon)."]}